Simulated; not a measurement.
{"formula": "Tl2AgMgBr5", "space_group": "Cmc2_1", "property": "electric field gradients and quadrupole couplings", "method": {"name": "r²SCAN+rVV10", "program": "dft", "known_error": "In our tests on 74 crystals, 83 quadrupole couplings of various elements lay typically 10% from the measured ones, and within 25% four times in five, though small ones can be far off."}, "notes": ["The gradients are for atoms at rest. Vzz is the tensor's principal value of largest size. A coupling is the size of eQVzz/h, for the isotope's tabulated quadrupole moment Q (Stone, IAEA, INDC(NDS)-0833, 2021). A site's number counts its element's sites in the structure's order.", "Spin–orbit coupling is left out, which can move the gradients at and beside Tl. In our tests it moved some heavy elements' by next to nothing, and Bi's in Bi₂Se₃ by over half.", "We haven't compared a gradient at Tl1 and Tl2 with measurement, so the known error doesn't cover it.", "The remaining notes are on the crystal's structure and ground state.", "r²SCAN+rVV10 puts Cu's and Ag's filled d levels too high, so such a compound's gap is typically 1 to 2 eV too narrow, and can close.", "With spin–orbit coupling a gap in r²SCAN+rVV10 is usually too narrow, so it needn't be nearer the real one than the gap without."], "caution": "Some of these results are doubtful; see the notes after them.", "structure": {"cell": {"a": 4.077, "b": 18.397, "c": 13.984}, "sites": [["Tl", "4a", 0, 0.1091, 0], ["Tl", "4a", 0, 0.1389, 0.3761], ["Ag", "4a", 0, 0.4851, 0.2343], ["Mg", "4a", 0, 0.2045, 0.6709], ["Br", "4a", 0, 0.0613, 0.6297], ["Br", "4a", 0, 0.2842, 0.0412], ["Br", "4a", 0, 0.3113, 0.299], ["Br", "4a", 0, 0.3511, 0.685], ["Br", "4a", 0, 0.4911, 0.9155]], "relaxed_in": "r²SCAN+rVV10", "starting_structure": "a calculated one from the Alexandria database"}, "values": {"sites": {"Tl1": {"Vzz_1e21_V_per_m2": -11.4, "asymmetry": 0.74}, "Tl2": {"Vzz_1e21_V_per_m2": -5.67, "asymmetry": 0.86}, "Ag": {"Vzz_1e21_V_per_m2": 9.86, "asymmetry": 0.7}, "Mg": {"Vzz_1e21_V_per_m2": 0.36, "asymmetry": 0.34, "isotope": "25Mg", "quadrupole_coupling_size_MHz": 1.75, "highest_NQR_line_MHz": 0.513}, "Br1": {"Vzz_1e21_V_per_m2": 7.1, "asymmetry": 0.92, "Vzz_axis": "at 62° to its shortest bond (to Ag)", "isotope": "79Br", "quadrupole_coupling_size_MHz": 53.0, "highest_NQR_line_MHz": 30.0}, "Br2": {"Vzz_1e21_V_per_m2": -11.4, "asymmetry": 0.59, "Vzz_axis": "along b", "isotope": "79Br", "quadrupole_coupling_size_MHz": 85.3, "highest_NQR_line_MHz": 45.1}, "Br3": {"Vzz_1e21_V_per_m2": -9.9, "asymmetry": 0.81, "Vzz_axis": "at 90° to its shortest bond (to Mg)", "isotope": "79Br", "quadrupole_coupling_size_MHz": 73.9, "highest_NQR_line_MHz": 40.8}, "Br4": {"Vzz_1e21_V_per_m2": 11.0, "asymmetry": 0.8, "Vzz_axis": "along b (towards a neighbouring Mg)", "isotope": "79Br", "quadrupole_coupling_size_MHz": 81.8, "highest_NQR_line_MHz": 45.0}, "Br5": {"Vzz_1e21_V_per_m2": 11.0, "asymmetry": 0.43, "Vzz_axis": "at 20° to its shortest bond (to Ag)", "isotope": "79Br", "quadrupole_coupling_size_MHz": 81.9, "highest_NQR_line_MHz": 42.2}}}, "ground_state": {"method": "r²SCAN+rVV10", "program": "dft", "energy_above_hull_meV_per_atom": 35, "magnetic_order": "none"}, "notes_on_the_results": {"notes": ["By Löwdin's projections, Br2's p orbital along the axis of Vzz holds 1.87 electrons, and the two across it 1.85 each on average; Br4's p orbital along the axis of Vzz holds 1.84 electrons, and the two across it 1.83 each on average; Br5's p orbital along the axis of Vzz holds 1.77 electrons, and the two across it 1.80 each on average. These counts move charge from anions to cations, so they compare only between sites with like neighbours, and to about 0.03 electron. In our tests an imbalance of under 0.2 electron followed the gradient poorly.", "Where the asymmetry is near 1, Vzz's sign and axis say little.", "The remaining notes are on the crystal's structure and ground state.", "The crystal's relaxation moved far from the starting structure."]}, "run_times": {"this_property": ["r²SCAN+rVV10 single point with electric field gradients (18 atoms, 80 k-points): 28 s on 16 vCPUs (Intel Xeon).", "r²SCAN+rVV10 single point (18 atoms, 80 k-points): 16 s on 16 vCPUs (AMD EPYC).", "Together these used 12 vCPU-minutes."]}}